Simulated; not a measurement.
{"formula": "Ba2TeF2", "space_group": "I4/mmm", "property": "band gap under pressure", "method": {"name": "r²SCAN+rVV10, from cells of slightly less and more volume with the shape and atoms relaxed, at 0 K", "program": "dft", "known_error": "In our tests of r²SCAN on nine mostly stiff crystals without moments, the gap's dE/d ln V was on average 1.0 eV from the measured one and its dE/dP 7 meV per GPa, though a soft crystal's error per GPa can be many times that."}, "notes": ["The slopes leave out spin–orbit coupling, which can change them.", "The remaining notes are on the crystal's structure and ground state.", "The gap in r²SCAN+rVV10 is typically 20 to 30% too narrow, by our tests.", "With spin–orbit coupling a gap in r²SCAN+rVV10 is usually too narrow, so it needn't be nearer the real one than the gap without."], "caution": "Some of these results are doubtful; see the notes after them.", "structure": {"cell": {"a": 4.364, "c": 13.847}, "sites": [["Ba", "4e", 0, 0, 0.3568], ["Te", "2a", 0, 0, 0], ["F", "4d", 0, 0.5, 0.25]], "relaxed_in": "r²SCAN+rVV10", "starting_structure": "a calculated one from the Alexandria database"}, "values": {"gap_slope_with_pressure_meV_per_GPa": 20.3, "gap_slope_with_log_volume_eV": -0.9, "least_direct_gap_slope_with_log_volume_eV": -0.79, "hydrostatic_bulk_modulus_GPa": 44.6}, "ground_state": {"method": "r²SCAN+rVV10", "program": "dft", "energy_above_hull_meV_per_atom": 0, "band_gap_eV": 2.68, "band_gap_with_spin_orbit_eV": 2.43, "magnetic_order": "none"}, "notes_on_the_results": {"notes": ["With 2% less and more volume (steps of 0.02 in ln V), and the shape and atoms relaxed, the pressure changes by +0.93 and −0.85 GPa, which is a bulk modulus of 44.6 GPa. Each 1% of volume changes a by 0.30% and c by 0.40%.", "The r²SCAN+rVV10 gap changes by +15 meV when squeezed and by −21 meV when stretched, so dE/d ln V is −0.90 eV and dE/dP is 20.3 meV per GPa.", "The least direct gap changes by +15 meV when squeezed and by −16 meV when stretched, so its dE/d ln V is −0.79 eV and its dE/dP is 17.8 meV per GPa.", "A slope of under 1 eV in the volume is within the method's error, so even its sign is unsure."]}, "run_times": {"this_property": ["r²SCAN+rVV10 relaxation in a fixed cell, 5 runs (5 atoms, 288 k-points): from 9 s (1 step) to 13 s (3 steps) on 4 vCPUs (AMD EPYC), summing to 54 s.", "r²SCAN+rVV10 single point with band energies, 3 runs (5 atoms, 64 k-points): from 8 s to 9 s (both of those: bands at 40 k-points) on 4 vCPUs (AMD EPYC), summing to 26 s.", "Together these used 5.3 vCPU-minutes."]}}